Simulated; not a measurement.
{"formula": "CrTa2Se2S4", "space_group": "R3m", "property": "surface energy and work function", "of": {"face": "(0 0 0 1)", "terminations": ["Se, with Cr at 1.56 Å beneath it as cut", "S, with Ta at 1.56 Å, S at 3.12 Å and S at 6.19 Å beneath it as cut"]}, "method": {"name": "r²SCAN+rVV10 on a slab", "program": "dft", "known_error": "In our r²SCAN tests on four faces of Fe and Ni, work functions were 0.25 to 1.0 eV too low, and Fe's mean surface energy matched measurement; other magnets' are untested."}, "notes": ["The slab was started in the crystal's magnetic order, and no other was tried at the face.", "The surface stress is rough: in our test on one face of a metal, it went from 0.8 to 1.9 N/m with the mesh and the thickness.", "Layers, chains or molecules can stay where the learned potential left them, with forces under the limit, so the outer atoms' moves are unsure.", "The moments are sizes, for each element's outermost atoms, however deep those lie. Each is within a sphere whose radius is about 0.4 of its atom's shortest bond, so a change in that bond at the face changes the value by that alone.", "The cut breaks no bond between nearest neighbours.", "The slab's two sides differ, so its energy and stress are their means, and any pair of numbers is in the order of the terminations.", "The slab is bare and stoichiometric. A learned potential (PET-OMat) chose its cut and starting positions, from which r²SCAN+rVV10 relaxed it, with its middle held. A reconstruction may have been missed, and no other thickness was tried.", "The values leave out spin–orbit coupling.", "The remaining notes are on the crystal's structure and ground state.", "Without a U, r²SCAN+rVV10 can turn an insulating sulfide or selenide with moments into a metal, as r²SCAN did GaV₄S₈ in our tests, though most such metals had no gap in HSE06 either.", "r²SCAN+rVV10 can give a metal moments that are too large, or that the real one lacks, and can choose the wrong order."], "structure": {"cell": {"a": 3.319, "c": 56.325}, "sites": [["Cr", "3a", 0, 0, 0], ["Ta", "3a", 0, 0, 0.2217], ["Ta", "3a", 0, 0, 0.4451], ["Se", "3a", 0, 0, 0.3056], ["Se", "3a", 0, 0, 0.3611], ["S", "3a", 0, 0, 0.0841], ["S", "3a", 0, 0, 0.1395], ["S", "3a", 0, 0, 0.5274], ["S", "3a", 0, 0, 0.5827]], "relaxed_in": "r²SCAN+rVV10", "starting_structure": "a calculated one from the Alexandria database", "slab": {"atoms": 36, "thickness_A": 18.8, "surface_cell": {"a": 5.74, "b": 6.65, "gamma": 90.0}}}, "values": {"mean_surface_energy_J_per_m2": 0.19, "cleavage_energy_meV_per_A2": 23.2, "work_function_eV": [5.79, 5.98], "mean_tensile_surface_stress_averaged_over_directions_N_per_m": 0.0, "outer_atoms_move_out_from_slab_middle_A": [{"Se": 0.01}, {"S": 0.0}], "moment_within_spheres_of_topmost_atoms_μB": [{"Cr": 2.19}, {"Cr": 2.19}], "their_moment_within_spheres_in_the_crystal_μB": [{"Cr": 2.17}, {"Cr": 2.17}]}, "ground_state": {"method": "r²SCAN+rVV10", "program": "dft", "energy_above_hull_meV_per_atom": 70, "magnetic_order": "ferrimagnetic"}, "notes_on_the_results": {"notes": ["Another cut of this face gives 0.19 J/m², as the mean of its two sides.", "The remaining notes are on the crystal's structure and ground state.", "The crystal's relaxation began in space group P3m1 with 9 atoms in the primitive cell, and didn't keep that symmetry.", "Its opposed Cr and Ta moments are equal, as in an antiferromagnet, and it counts as ferrimagnetic only because no symmetry relates their sites."]}, "run_times": {"this_property": ["The learned potential PET-OMat, first guess at the structure, which DFT may not use (36 atoms): 13 s on 4 vCPUs (AMD EPYC).", "The learned potential PET-OMat, screening and relaxations of candidate slabs, 2 runs: 2.0 min (at most 96 atoms, 3 faces) and 3.4 min (at most 131 atoms, 4 faces) on 16 vCPUs (AMD EPYC).", "r²SCAN+rVV10 relaxation in a fixed cell, 2 runs (36 atoms, 42 k-points, spin-polarised, cell with vacuum): 4.1 min (4 steps) and 6.1 min (2 steps) on 16 vCPUs (Intel Xeon).", "r²SCAN+rVV10 single point, 3 runs (36 atoms, spin-polarised): from 6.5 min (90 k-points, cell with vacuum) to 18 min (360 k-points) on 16 vCPUs (Intel Xeon), summing to 34 min.", "Together these used 13 vCPU-hours.", "These runs were for 2 cuts of its faces together."]}}